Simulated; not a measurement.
{"formula": "Cu2SnTe3", "space_group": "Imm2", "property": "electron–phonon coupling and superconductivity", "method": {"name": "An attempt at harmonic phonons and their coupling to the electrons by linear response in r²SCAN, without spin–orbit coupling, and then at the isotropic Eliashberg equations, with an assumed μ* of 0.13, the conventional value (arXiv:cond-mat/9604124), which we take at the phonons' root mean square energy", "program": "dft"}, "notes": ["The second relaxation and the linear response have no dispersion forces.", "The remaining notes are on the crystal's structure and ground state.", "r²SCAN+rVV10 puts Cu's and Ag's filled d levels too high, so such a compound's gap is typically 0.6 to 1.1 eV too narrow, and can close."], "caution": "Some of these results are doubtful; see the notes after them.", "structure": {"cell": {"a": 4.338, "b": 12.914, "c": 6.046}, "sites": [["Cu", "4d", 0, 0.3299, 0], ["Sn", "2a", 0, 0, 0.0269], ["Te", "2b", 0, 0.5, 0.2203], ["Te", "4d", 0, 0.1801, 0.2777]], "relaxed_in": "r²SCAN+rVV10", "starting_structure": "a calculated one from the Materials Project"}, "values": {"electron_phonon_coupling_lambda": null, "superconducting_temperature_K": null}, "ground_state": {"method": "r²SCAN+rVV10", "program": "dft", "energy_above_hull_meV_per_atom": 18, "magnetic_order": "none"}, "notes_on_the_results": {"notes": ["No value is given. It is a semimetal or a poor metal, with a plasma energy of 0.9 eV in r²SCAN, whose few carriers depend too much on the functional and the mesh.", "The run's numbers follow all the same. They may be far off.", "The DFT code relaxed the crystal again in r²SCAN, where its volume is 1.7% larger. Linear response gave its harmonic phonons and their coupling to the electrons, on a mesh that stands for a supercell 13 Å wide. The electrons' smearing of 0.4 eV, with which the phonons were calculated, can hide a weak charge-density wave. For the sums over the Fermi surface, the phonons and their coupling were interpolated onto a much denser mesh.", "Coupling: λ = 0.05, with 0.07 states per eV per atom at r²SCAN's Fermi level. The phonons that couple have a logarithmic mean of 7.2 meV and a root mean square of 12.7 meV, so λ⟨ω²⟩ = 8 meV². That product goes inversely as the mass of the atoms that move, so it weighs light atoms most, and compares the strength of scattering only between crystals of like masses. The highest phonon is 23.5 meV.", "Phonons under 6.3 meV give half of λ. By wavevector, the 5% of the zone that couples most strongly gives half. The three lowest of the 18 branches give 41%. By the atoms that move, Cu gives 0.01, Sn gives 0.01 and Te gives 0.02.", "Transition: the isotropic Eliashberg equations give none down to 0.1 K with an assumed repulsion of μ* = 0.13, or even 0.10.", "The coupling makes the electrons 1 + λ = 1.05 times as heavy, and with that their heat capacity over the temperature is γ = 1.03 mJ/(mol K²) per formula unit. The bands alone give a plasma energy of E = 0.9 eV and a Fermi speed of v = 0.34 × 10⁶ m/s, in the mean over directions. With no isotropic transition, no gap, penetration depth or coherence length is given.", "With an eighth of the points on the mesh for the Fermi surface, λ comes out 8% higher. That is usually mostly the coarser mesh's own error, and no error bar. The full mesh's density of states is within 3% of the converged one. The phonons' own mesh wasn't refined. The phonons were calculated directly at none of the wavevectors that would double the primitive cell, so an instability there could be missed. The usual correction of the interpolated phonons, from the Fermi surface's mesh, couldn't be had, so they are interpolated plainly, which can put λ a fifth or more off."], "on_the_method": {"known_error": "In our tests on 39 superconductors it gave 0.3 to 5.5 times the measured transition temperature, and typically 1.3 times, on 20 its λ was typically 1.5 times the value inferred from experiment, and a few metals that hardly superconduct, or don't, got transitions of up to 12 K. Those runs had passed the checks that this one failed."}}, "run_times": {"this_property": ["r²SCAN single point, 2 runs (6 atoms): 9 s (72 k-points) and 26 s (540 k-points) on 4 vCPUs (AMD EPYC).", "r²SCAN relaxation (6 atoms, 240 k-points, 7 steps): 40 s on 4 vCPUs (AMD EPYC).", "r²SCAN DFPT electron–phonon coupling with its ground state, Boltzmann resistivity and Eliashberg equations (6 atoms, 243 k-points, 9-point q-mesh, 4,608-point fine k- and q-mesh): 49 min on 60 vCPUs (Intel Xeon).", "Together these used 49 vCPU-hours."]}}